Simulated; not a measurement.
{"formula": "TiRhIrPt", "space_group": "Pmmm", "property": "relaxed structure and formation energy", "method": {"name": "r²SCAN", "program": "dft", "known_error": "On alloys and other crystals with few anions or none in our tests, it missed measured formation enthalpies by 0.05 eV per atom and volumes by 1.5% on average. Its competing phases and elements may have used any of our builds. Put on one zero, their energies agreed within 0.13 meV per atom in nine of ten, but about one magnetic run in fifty ended in another state."}, "notes": ["A learned potential took the relaxation's first steps, and DFT finished it. No distortion of lower symmetry was looked for, except any that an order of spins or orbitals brings, so the crystal may be unstable against one.", "The values with spin–orbit coupling rest on a further run, with no atom moved. All the others leave it out.", "The hull is built from a list of measured and predicted phases of these elements, in the same method. Most of those were relaxed by a learned potential and then loosely by DFT, which in a few left the potential's cell as it was.", "In our tests the cohesive energies of 22 transition metals missed by 0.4 eV per atom on average, and a compound carries its elements' errors in proportion.", "The states at the Fermi level are averaged over about 0.1 eV.", "The formation energy is relative to ω-Ti (lower in r²SCAN than its usual form), fcc Rh, fcc Ir and fcc Pt.", "Our list of phases has no other structure of this formula, so none was compared."], "structure": {"cell": {"a": 3.81, "b": 3.862, "c": 3.901}, "sites": [["Ti", "1a", 0, 0, 0], ["Rh", "1d", 0.5, 0, 0.5], ["Ir", "1f", 0.5, 0.5, 0], ["Pt", "1g", 0, 0.5, 0.5]], "relaxed_in": "r²SCAN", "before_relaxation": {"source": "a calculated one from the Alexandria database", "space_group": "Pmmm", "cell": {"a": 3.841, "b": 3.89, "c": 3.928}, "sites": [["Ti", "1a", 0, 0, 0], ["Rh", "1d", 0.5, 0, 0.5], ["Ir", "1f", 0.5, 0.5, 0], ["Pt", "1g", 0, 0.5, 0.5]]}}, "values": {"formation_energy_eV_per_atom": -0.828, "energy_above_hull_meV_per_atom": 7, "cohesive_energy_eV_per_atom": 6.56, "band_gap_eV": 0.0, "states_at_fermi_level_per_eV_per_atom": 0.43, "unenhanced_sommerfeld_coefficient_mJ_per_K2_per_mol_of_atoms": 1.01, "density_g_per_cm3": 15.57, "volume_Å3_per_atom": 14.35, "magnetic_order": "none", "formation_energy_with_spin_orbit_eV_per_atom": -0.824, "band_gap_with_spin_orbit_eV": 0.0, "states_at_fermi_level_with_spin_orbit_per_eV_per_atom": 0.42, "dimensions_of_bonding": 3, "is_polar": false, "nearest_neighbours_Å": {"Rh–Pt": 2.71, "Ti–Ir": 2.71}, "neighbours": {"Ti": "4 Ir at 2.71 Å, 4 Rh at 2.73 Å and 4 Pt at 2.74 Å [cuboctahedron]", "Rh": "4 Pt at 2.71 Å, 4 Ti at 2.73 Å and 4 Ir at 2.74 Å [cuboctahedron]", "Ir": "4 Ti at 2.71 Å, 4 Pt at 2.73 Å and 4 Rh at 2.74 Å [cuboctahedron]", "Pt": "4 Rh at 2.71 Å, 4 Ir at 2.73 Å and 4 Ti at 2.74 Å [cuboctahedron]"}, "shortest_distances_of_other_pairs_Å": {"Ti–Ti": 3.81, "Rh–Rh": 3.81, "Ir–Ir": 3.81, "Pt–Pt": 3.81}, "lowest_mixture_of_other_formulas": [{"formula": "Ti2Rh3Pt3", "space_group": "Pmmm", "share_of_atoms": 0.667, "formation_energy_eV_per_atom": -0.861, "structure_is_from": "Alexandria"}, {"formula": "TiIr3", "space_group": "Pm-3m", "share_of_atoms": 0.333, "formation_energy_eV_per_atom": -0.782, "structure_is_from": "the Materials Project"}], "energy_above_that_mixture_meV_per_atom": 7}, "notes_on_the_results": {"notes": ["No lower state came from starting with parallel or opposed spins."]}, "run_times": {"relaxation_and_ground_state": ["The learned potential PET-MAD, first guess at the structure, which DFT may not use (4 atoms): 11 s on 4 vCPUs (AMD EPYC).", "r²SCAN single point, 13 runs: from 6 s (4 atoms, 588 k-points, light settings) to 23 s (8 atoms, 320 k-points, spin-polarised, light settings) on 4 vCPUs (AMD EPYC), summing to 2.4 min.", "r²SCAN relaxation (4 atoms, 640 k-points, 5 steps): 14 s on 4 vCPUs (AMD EPYC).", "r²SCAN relaxation (4 atoms, 3,456 k-points, 4 steps): 20 s on 16 vCPUs (AMD EPYC).", "r²SCAN single point with band energies (4 atoms, 700 k-points, bands at 559 k-points): 13 s on 4 vCPUs (AMD EPYC).", "r²SCAN single point with density of states (4 atoms, 2,662 k-points): 22 s on 4 vCPUs (AMD EPYC).", "r²SCAN+SOC single point with density of states (4 atoms, 2,662 k-points): 28 s on 16 vCPUs (Intel Xeon).", "Together these used 26 vCPU-minutes."]}}